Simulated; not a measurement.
{"formula": "La5Cu5O13", "space_group": "P4/m", "property": "magnetic ground state among collinear orders", "method": {"name": "r²SCAN", "program": "dft", "known_error": "On oxides and halides that come out as metals without a U in our tests, it told rightly whether a magnet has a net moment or is an antiferromagnet in 25 of 44, and gave moments to 32 of 38 that have no magnetic order. Its competing phases and elements may have used one too. Put on one zero, their energies agreed within 0.13 meV per atom in nine of ten, but about one magnetic run in fifty ended in another state."}, "notes": ["The moments are spins alone, and a site's is that within a sphere whose radius is about 0.4 of its atom's shortest bond.", "A label such as Cu1 counts that element's sites, in the structure's order.", "Without a U, r²SCAN can turn an insulating oxide or halide with moments into a metal.", "r²SCAN can give a metal moments that are too large, or that the real one lacks, and can choose the wrong order."], "caution": "Some of these results are doubtful; see the notes after them.", "values": {"magnetic_order": "antiferromagnetic", "kind_of_order_is_decided_in_this_method": true, "net_moment_μB_per_formula_unit": 0.0, "site_moments_μB": {"Cu1": [0.63, -0.63], "Cu2": [0.36, -0.36], "O3": [0.06, -0.06]}, "list_of_orders": [{"order": "the ground state's order (spins opposed in none of the Cu2–Cu2 pairs at 3.17 Å, all of the Cu1–Cu1 pairs at 3.87 Å, all of the Cu2–Cu2 pairs at 3.87 Å and all of the Cu1–Cu2 pairs at 3.87 Å)", "energy_meV_per_magnetic_atom": -14.9}, {"order": "spins opposed in all of the Cu2–Cu2 pairs at 3.17 Å, all of the Cu1–Cu1 pairs at 3.87 Å, all of the Cu2–Cu2 pairs at 3.87 Å and all of the Cu1–Cu2 pairs at 3.87 Å", "energy_meV_per_magnetic_atom": -14.3}, {"order": "parallel spins (0.5 μB on only 1/5 of the Cu)", "energy_meV_per_magnetic_atom": 0}]}, "structure": {"cell": {"a": 8.507, "c": 3.868}, "sites": [["La", "1a", 0, 0, 0], ["La", "4j", 0.2219, 0.3661, 0], ["Cu", "1d", 0.5, 0.5, 0.5], ["Cu", "4k", 0.0793, 0.6692, 0.5], ["O", "1c", 0.5, 0.5, 0], ["O", "4j", 0.0778, 0.6733, 0], ["O", "4k", 0.1055, 0.2085, 0.5], ["O", "4k", 0.2674, 0.5493, 0.5]], "relaxed_in": "r²SCAN", "starting_structure": "a calculated one from the Materials Project"}, "ground_state": {"method": "r²SCAN", "program": "dft", "energy_above_hull_meV_per_atom": 18}, "notes_on_the_results": {"notes": ["By their coarse meshes of k-points, the list's energies can be several meV off.", "The crystal's relaxation began in space group P2/m with 23 atoms in the primitive cell, and ended within 0.03 Å of the higher symmetry of space group P4/m.", "Spins are parallel out to 3.18 Å, and opposed in all of the Cu1–Cu2 pairs at 3.86 Å and in all of the Cu1–Cu1 pairs at 3.87 Å. The pairs that O bridges at over 140° are Cu–O–Cu at 3.86 Å (159 to 180°), all opposed; and Cu–O–Cu at 4.09 Å (176°), all parallel.", "This is the lowest state found from 14 collinear starts. The list's distances and energies, per Cu, are from rougher runs with fewer k-points, on the structure relaxed from parallel spins. With the two compared states relaxed and with the full k-points, this state lies 21 meV per Cu below parallel spins. The list leaves out further states, from +0.4 up."]}}